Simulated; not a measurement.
{"film": "amorphous In–Ga–Zn oxide (In:Ga:Zn = 4:1:1)", "defect": "one added H", "series": "Added H atoms in amorphous In–Ga–Zn oxide (In:Ga:Zn = 4:1:1), from site to site", "method": "Plane-wave PAW DFT in our DFT code, at the one k-point (¼, ¼, ¼) and at the film's own fixed lattice. r²SCAN found the structures, with the middle of a smooth cutoff at 330 eV in the searches and then at 540 eV. HSE06, DD-PBE0 and HISS are single points at those structures, at 510 eV. DD-PBE0 has 1/ε∞ = 0.257 of exact exchange, by the film's calculated ε∞, and HISS is a double range-separated hybrid. An even number of electrons was relaxed without spin, and then tested for a lower magnetic state in r²SCAN, but in the hybrids only at saddles with a narrow gap. \"HSE06, relaxed\" is no single point, but has each structure converged again in HSE06. At each charge DFT relaxed starting structures about the site, and for a full shell that stayed there a learned potential proposed more. The lowest form at the site was taken, which needn't be the lowest in the cell. Where hops were searched, it then settled, step by step, into any lower minimum that it reaches with its electrons kept, either over less than 0.2 eV or, if that minimum is no hop away, by a way no higher than its lowest hop. Values are for the settled form unless they say otherwise. H was searched throughout one sphere, of radius 3.5 Å about an O, so its forms lie at different places. At +1 it's a hydroxyl. At −1 it was searched as H⁻ on metal, and separately as a hydroxyl beside two electrons that metals trap within 4.2 Å of the H, and a level takes the lower of those in each method unless it says otherwise. That second search mostly began by drawing two metals together as the O between them made way. It had no learned potential, hops or settling, so how fast its form arises is unknown, and charge 0 wasn't started from it. A hop moves an O or H by over 1.5 Å to another site, or changes what an H is bonded to. It keeps any trapped electrons at every minimum and saddle on its way, and in r²SCAN has a barrier back of at least 0.15 eV. Its barrier is r²SCAN's highest saddle over the start, with no zero-point energy or correction for images. Where it has several, those within 0.1 eV of that one were tested too, and some lower ones, as where its prefactor is large. Its rate adds the waiting time over any of them that lengthens the wait by a quarter or more in some method. An untested one may still be the slowest. A rate is along that one way, and counts no time in any minimum but the start. A hop's end may fall further. A single hop may be undone, so these aren't the activation energies of diffusion. Climbing-image nudged elastic bands (NEBs) ran towards the likeliest neighbouring minima. A saddle was sought at each hump, and any that converged was relaxed down both sides, until saddles, or NEBs with no hump, joined the two ends, or a few rounds had run. The lowest hops found are given, with each sort of end in turn. Rates are from harmonic transition-state theory with quantum modes and no thermal expansion, times Skodje and Truhlar's tunnelling factor for a parabolic barrier. A prefactor is one saddle's rate divided by exp(−barrier/kT), so it includes the zero-point energy, which the barrier leaves out. Every method's rate has r²SCAN's prefactor, in which any other mode within 15 cm⁻¹ of zero counts as 15. The modes are the whole cell's, at the lower cutoff. Structures and charges are r²SCAN's. In, Ga and Zn count as bonded to O within 2.65, 2.35 and 2.5 Å, and to H within 2.45, 2.2 and 2.25. A bond to O is broken or made if it passes that by 0.15 Å on both sides. Coordinates are in Å from the O, the vacant site, the H or the middle of two H.", "film's_making": "The film is modelled by 7 cubic, periodic and stoichiometric cells of 174 atoms, with no surface and no hydrogen of their own. A learned potential cooled each from a melt, at 10 K/ps from 1,900 to 700 K, at no pressure. 1 more of this film's cells was dropped for beginning to crystallise. r²SCAN relaxed the cells to zero pressure, though a cube keeps a shear stress of about 1 GPa, and aged them: it put a vacancy (neutral, and +2) or a proton at each O, or a hydride beside each metal atom, relaxed, undid that and relaxed again, and kept any form that was over 0.04 eV lower with no O–O or metal–metal bond. A wider search can still find lower ones. A sputtered or ALD film isn't made so, and its structure may differ.", "known_errors": "At 34 sites r²SCAN's search was repeated with twice the effort and another seed. Of their 50 lowest barriers, 37 stayed within 0.05 eV. The rest moved by a median of 24%, and three several-fold, mostly as the defect began in another form. At the full cutoff and with opposite finite differences, 12 hops' r²SCAN prefactors moved by 0.08 of a decade (root mean square; 20%), but the harmonic approximation itself wasn't tested. Converged again in cells eight times as large, in r²SCAN at the lower cutoff, 61 barriers moved by 0.10 eV (root mean square; 12% of their mean), and most where the defect rearranges the film widely. Nine more had saddles whose filled level lay over r²SCAN's conduction edge or within 0.3 eV of it, and at least four of those ionised. Even with their electrons kept at the defect, the nine fell by 25% on average (17% in HSE06 at those structures), and two by over 75%. At the same structures, 31 r²SCAN barriers differed in VASP by 0.05 eV (root mean square; 6%). Against the RPA at the same structures, 36 barriers of defects with H were on average 12% lower in r²SCAN, and 7 to 8% in HSE06 and DD-PBE0, while HISS's scattered by 12%. For 24 of bare vacancies, the root mean square difference was 5% in HSE06 and DD-PBE0, 10% in r²SCAN and 14% in HISS. ", "lab_check": "We found no measurement of single hops in a film, or of H⁻'s, so only H⁺'s long-range diffusion was tested. For H⁺ in crystalline In₂O₃, HSE06's diffusivity at 450 °C was 6 times the measured one, within our bar of 30 times, but its activation energy was 44% (0.21 eV) too high, which misses our bar of 25%. In amorphous InGaZnO₄, HSE06's diffusivity (a geometric mean of eight cells) was off from four measured ones by a factor of 12 (from the logarithms' root mean square), within the bar of 30, being about 12 times too low at 100 °C and 19 times too high at 400. Its activation energy was 54% (0.44 eV) over the slope through those four, which misses the bar of 25%, and the other methods' were 46 to 68% over. The search was widened after the first comparison, in which HSE06 had a factor of 14 and 61%. The four are from one study, by way of a later paper's figure, of films rich in H whose ratio we took to be 1:1:1, and don't lie on one line: deuterium's slope up to 200 °C is 0.89 eV, and H's from 300 °C is 1.29. In crystalline ZnO, where we set no bar as measured slopes disagree, HSE06's diffusivity at 300 °C was about 85 times two measured ones, which traps may lower. Models of films' anneals and transistors' drift that were built on like calculations have missed their tests against measurements.", "cell": {"atoms": "In48 Ga12 Zn12 O102", "side_Å": 13.24, "film's_density_g/cm³": 6.37}, "site": "cell 7, site 106, an O that was chosen at random, apart from its cell's others", "charges": [{"charge": "+1", "start": {"hydrogen_is": "a hydroxyl", "hydrogen": [{"nearest_O_Å": 0.98, "next_O_Å": 1.73, "between_those_O_Å": 2.55, "nearest_O's_metals": "In at 2.11 Å (6 O), In at 2.29 Å (6 O), In at 2.38 Å (6 O)", "Bader_charge_e": 0.61}]}, "search": "16 relaxations at neighbouring places, 30 NEBs and 36 saddles", "hops": [{"hop": "the proton moves to another O", "saddles_on_the_way": 1, "H_moves_Å": [1.94], "film's_change": {"furthest_move": "Ga by 0.80 Å", "move_over_0.5_Å": "1 Ga, 3 O and 1 In", "bonds_broken": "2 In–O and 1 Ga–O", "bonds_made": "3 In–O and 1 Ga–O"}, "saddle": {"its_unstable_mode_moves_most": "H", "hydrogen": [{"nearest_O_Å": 1.2, "next_O_Å": 1.26, "between_those_O_Å": 2.39, "nearest_O's_metals": "In at 2.10 Å (5 O), In at 2.17 Å (5 O), In at 2.57 Å (6 O)", "Bader_charge_e": 0.6}], "atoms_within_3.5_Å_of_the_moving_H_xyz": "H 0.00 0.00 0.00; O -0.22 0.91 -0.75; O -0.22 -1.15 0.46; In -2.19 0.65 0.14; In -0.24 -1.41 -1.84; O 1.79 -1.46 -1.22; Ga 2.67 0.02 -0.73; O 2.45 -0.38 1.27; O -2.30 -1.00 -1.42; In 1.60 -2.31 0.79; In 0.78 2.44 -1.78; O 2.52 1.80 -0.75; In -1.50 -2.40 1.66; O -2.00 2.03 1.70; Ga 1.98 0.63 2.76; O -3.09 -1.01 1.21", "imaginary_wavenumber_cm⁻¹": 1120}, "end": {"hydrogen_is": "a hydroxyl", "hydrogen": [{"nearest_O_Å": 0.971, "next_O_Å": 2.29, "between_those_O_Å": 2.69, "nearest_O's_metals": "In at 2.09 Å (5 O), In at 2.21 Å (6 O)", "Bader_charge_e": 0.59}]}, "end_over_the_start_eV": {"r²SCAN": 0.14, "HSE06": 0.08, "DD-PBE0": 0.07, "HISS": -0.02, "HSE06, relaxed": 0.08}, "barrier_eV": {"r²SCAN": 0.59, "HSE06": 0.55, "DD-PBE0": 0.55, "HISS": 0.53, "HSE06, relaxed": 0.55}, "barrier's_range_across_methods": {"eV": 0.05, "percent_of_their_mean": 9}, "zero-point_change_eV": -0.09, "rates": {"100 °C": {"prefactor_THz": 260.0, "log10_of_the_rate_per_second": {"r²SCAN": 6.5, "HSE06": 7.0, "DD-PBE0": 6.9, "HISS": 7.2, "HSE06, relaxed": 6.9}, "range_in_decades": 0.7, "H's_rate_over_D's": 6.0}, "250 °C": {"prefactor_THz": 69.0, "log10_of_the_rate_per_second": {"r²SCAN": 8.2, "HSE06": 8.5, "DD-PBE0": 8.5, "HISS": 8.7, "HSE06, relaxed": 8.5}, "range_in_decades": 0.5, "H's_rate_over_D's": 3.3}, "400 °C": {"prefactor_THz": 36.0, "log10_of_the_rate_per_second": {"r²SCAN": 9.2, "HSE06": 9.4, "DD-PBE0": 9.4, "HISS": 9.6, "HSE06, relaxed": 9.4}, "range_in_decades": 0.4, "H's_rate_over_D's": 2.5}}}, {"hop": "the proton moves to another O", "saddles_on_the_way": 2, "at_the_highest": "H turns on its O", "H_moves_Å": [4.45], "film's_change": {"furthest_move": "O by 0.67 Å", "move_over_0.5_Å": "1 O", "bonds_broken": "3 In–O", "bonds_made": "2 In–O"}, "saddle": {"its_unstable_mode_moves_most": "H", "hydrogen": [{"nearest_O_Å": 0.96, "next_O_Å": 2.19, "between_those_O_Å": 2.81, "nearest_O's_metals": "In at 2.11 Å (6 O), In at 2.34 Å (6 O), In at 2.34 Å (6 O)", "Bader_charge_e": 0.53}], "atoms_within_3.5_Å_of_the_moving_H_xyz": "H 0.00 0.00 0.00; O -0.06 0.16 0.94; O 1.95 -0.22 -0.98; O -1.71 -0.03 -1.42; In 0.27 -0.03 -2.23; O 0.13 2.03 -1.11; In -1.59 1.74 0.16; In 1.88 -1.14 0.96; In -1.30 -1.29 1.85; O 0.44 -2.67 1.24; O 2.58 0.78 1.43; Ga 2.76 1.30 -0.38; O -2.85 0.12 1.14; O 0.26 -2.29 -2.10; O -2.05 -2.66 0.21; Zn -0.31 -3.34 -0.57", "imaginary_wavenumber_cm⁻¹": 358}, "end": {"hydrogen_is": "a hydroxyl", "hydrogen": [{"nearest_O_Å": 0.972, "next_O_Å": 2.16, "between_those_O_Å": 2.8, "nearest_O's_metals": "In at 2.20 Å (6 O), In at 2.26 Å (6 O), In at 2.30 Å (6 O)", "Bader_charge_e": 0.59}]}, "end_over_the_start_eV": {"r²SCAN": -0.03, "HSE06": 0.01, "DD-PBE0": 0.01, "HISS": 0.03, "HSE06, relaxed": 0.02}, "barrier_eV": {"r²SCAN": 0.64, "HSE06": 0.65, "DD-PBE0": 0.65, "HISS": 0.68, "HSE06, relaxed": 0.66}, "barrier's_range_across_methods": {"eV": 0.04, "percent_of_their_mean": 6}, "zero-point_change_eV": -0.02, "rates": {"100 °C": {"prefactor_THz": 5.0, "log10_of_the_rate_per_second": {"r²SCAN": 4.1, "HSE06": 4.0, "DD-PBE0": 4.0, "HISS": 3.6, "HSE06, relaxed": 3.8}, "range_in_decades": 0.5, "H's_rate_over_D's": 1.3}, "250 °C": {"prefactor_THz": 5.0, "log10_of_the_rate_per_second": {"r²SCAN": 6.6, "HSE06": 6.5, "DD-PBE0": 6.5, "HISS": 6.2, "HSE06, relaxed": 6.3}, "range_in_decades": 0.4, "H's_rate_over_D's": 1.2}, "400 °C": {"prefactor_THz": 5.1, "log10_of_the_rate_per_second": {"r²SCAN": 7.9, "HSE06": 7.9, "DD-PBE0": 7.9, "HISS": 7.6, "HSE06, relaxed": 7.8}, "range_in_decades": 0.3, "H's_rate_over_D's": 1.2}}}, {"hop": "the proton moves to another O", "saddles_on_the_way": 3, "H_moves_Å": [3.51], "film's_change": {"furthest_move": "In by 0.65 Å", "move_over_0.5_Å": "1 In and 3 O", "bonds_broken": "3 In–O", "bonds_made": "2 In–O"}, "saddle": {"its_unstable_mode_moves_most": "H", "hydrogen": [{"nearest_O_Å": 1.216, "next_O_Å": 1.31, "between_those_O_Å": 2.44, "nearest_O's_metals": "In at 2.14 Å (6 O), In at 2.25 Å (6 O), In at 2.25 Å (6 O)", "Bader_charge_e": 0.59}], "atoms_within_3.5_Å_of_the_moving_H_xyz": "H 0.00 0.00 0.00; O -0.19 -1.19 -0.14; O -0.19 1.12 0.66; In -1.59 -0.34 1.40; O 2.37 -0.05 0.93; In 1.44 -1.99 1.00; Ga 2.81 0.56 -0.76; In 1.41 1.93 1.80; O 0.09 -1.24 2.75; O -1.22 1.96 -1.97; O 2.03 2.24 -0.67; In 0.04 3.02 -0.70; O -3.09 0.75 0.31; In -0.79 -2.54 -1.84; O 0.41 -1.38 -3.03; O -2.34 -1.13 -2.27", "imaginary_wavenumber_cm⁻¹": 1293}, "end": {"hydrogen_is": "a hydroxyl", "hydrogen": [{"nearest_O_Å": 0.994, "next_O_Å": 1.71, "between_those_O_Å": 2.66, "nearest_O's_metals": "In at 2.21 Å (6 O), In at 2.28 Å (6 O), In at 2.44 Å (6 O)", "Bader_charge_e": 0.61}]}, "end_over_the_start_eV": {"r²SCAN": 0.03, "HSE06": -0.12, "DD-PBE0": -0.13, "HISS": -0.31, "HSE06, relaxed": -0.1}, "barrier_eV": {"r²SCAN": 0.88, "HSE06": 0.85, "DD-PBE0": 0.85, "HISS": 0.82, "HSE06, relaxed": 0.85}, "barrier's_range_across_methods": {"eV": 0.06, "percent_of_their_mean": 7}, "zero-point_change_eV": -0.09, "rates": {"100 °C": {"prefactor_THz": 490.0, "log10_of_the_rate_per_second": {"r²SCAN": 2.8, "HSE06": 3.3, "DD-PBE0": 3.2, "HISS": 3.6, "HSE06, relaxed": 3.2}, "range_in_decades": 0.8, "H's_rate_over_D's": 7.8}, "250 °C": {"prefactor_THz": 100.0, "log10_of_the_rate_per_second": {"r²SCAN": 5.5, "HSE06": 5.9, "DD-PBE0": 5.8, "HISS": 6.1, "HSE06, relaxed": 5.8}, "range_in_decades": 0.6, "H's_rate_over_D's": 3.5}, "400 °C": {"prefactor_THz": 51.0, "log10_of_the_rate_per_second": {"r²SCAN": 7.1, "HSE06": 7.4, "DD-PBE0": 7.4, "HISS": 7.6, "HSE06, relaxed": 7.3}, "range_in_decades": 0.5, "H's_rate_over_D's": 2.6}}}]}, {"charge": "−1", "start": {"hydrogen_is": "H on metal", "hydrogen": [{"nearest_O_Å": 2.471, "its_metals": "Ga at 1.55 Å (4 O)", "Bader_charge_e": -0.37}]}, "search": "22 relaxations at neighbouring places, 11 NEBs and 18 saddles", "ionising": "It can give electrons to the conduction band, as it becomes a hydroxyl. In r²SCAN the lowest such way found has its top 0.71 eV over the start. That is only an upper bound, and has no rate, since the band lies well over its true edge at this k-point. That way is lower than any hop that was found at this charge, so in r²SCAN it would probably ionise first.", "hops": [{"hop": "H moves among the metals", "saddles_on_the_way": 1, "H_moves_Å": [3.07], "film's_change": {"furthest_move": "O by 1.94 Å", "move_over_0.5_Å": "5 O and 1 Zn", "bonds_broken": "2 In–O", "bonds_made": "2 In–O and 1 Ga–O"}, "saddle": {"its_unstable_mode_moves_most": "H", "hydrogen": [{"nearest_O_Å": 2.367, "its_metals": "Ga at 1.68 Å (4 O), Ga at 2.18 Å (4 O)", "Bader_charge_e": -0.48}], "atoms_within_3.5_Å_of_the_moving_H_xyz": "H 0.00 0.00 0.00; Ga 0.34 -1.26 -1.06; Ga -0.08 -0.86 2.00; O 0.49 -2.16 0.83; O 0.78 0.13 -2.28; In 1.89 1.41 -1.02; O -0.90 0.81 2.28; O 1.68 -0.26 2.22; O -2.08 -0.60 -1.78; O 1.11 2.59 0.52; In -1.19 0.92 -2.78; O 2.23 -1.92 -1.22; In 2.74 -1.51 0.83; In 1.13 1.72 2.58; O -0.17 -2.86 -1.82; O 3.41 0.37 -0.07", "imaginary_wavenumber_cm⁻¹": 105}, "end": {"hydrogen_is": "H on metal", "hydrogen": [{"nearest_O_Å": 2.48, "its_metals": "Ga at 1.71 Å (5 O), In at 1.85 Å (4 O)", "Bader_charge_e": -0.46}]}, "end_over_the_start_eV": {"r²SCAN": 0.45, "HSE06": 0.51, "DD-PBE0": 0.53, "HISS": 0.73, "HSE06, relaxed": 0.54}, "barrier_eV": {"r²SCAN": 1.0, "HSE06": 1.01, "DD-PBE0": 1.02, "HISS": 1.15, "HSE06, relaxed": 1.02}, "barrier's_range_across_methods": {"eV": 0.15, "percent_of_their_mean": 15}, "zero-point_change_eV": -0.05, "rates": {"100 °C": {"prefactor_THz": 95.0, "log10_of_the_rate_per_second": {"r²SCAN": 0.5, "HSE06": 0.4, "DD-PBE0": 0.3, "HISS": -1.6, "HSE06, relaxed": 0.1}, "range_in_decades": 2.1, "H's_rate_over_D's": 1.2}, "250 °C": {"prefactor_THz": 74.0, "log10_of_the_rate_per_second": {"r²SCAN": 4.2, "HSE06": 4.2, "DD-PBE0": 4.1, "HISS": 2.7, "HSE06, relaxed": 4.0}, "range_in_decades": 1.5, "H's_rate_over_D's": 1.1}, "400 °C": {"prefactor_THz": 65.0, "log10_of_the_rate_per_second": {"r²SCAN": 6.3, "HSE06": 6.3, "DD-PBE0": 6.2, "HISS": 5.2, "HSE06, relaxed": 6.1}, "range_in_decades": 1.1, "H's_rate_over_D's": 1.1}}}, {"hop": "H moves among the metals", "saddles_on_the_way": 1, "H_moves_Å": [2.87], "film's_change": {"furthest_move": "O by 0.50 Å"}, "saddle": {"its_unstable_mode_moves_most": "H", "hydrogen": [{"nearest_O_Å": 2.331, "its_metals": "Ga at 2.15 Å (4 O), In at 2.35 Å (4 O)", "Bader_charge_e": -0.48}], "atoms_within_3.5_Å_of_the_moving_H_xyz": "H 0.00 0.00 0.00; Ga 0.61 -1.38 1.54; O -0.04 0.24 2.32; In 0.31 2.32 -0.24; O 1.49 -0.52 -2.03; O 2.20 1.74 0.35; In -0.36 0.18 -2.86; O 1.19 -2.64 0.25; In -1.99 1.01 1.97; O -1.55 2.49 0.55; O -1.55 -1.33 -2.26; Ga 1.41 -2.26 -1.64; O 0.17 2.16 -2.30; O 2.43 -0.99 1.79; O -3.09 -0.28 0.74; In 3.03 0.67 -1.22; In 2.10 0.92 2.52", "imaginary_wavenumber_cm⁻¹": 592}, "end": {"hydrogen_is": "H on metal", "hydrogen": [{"nearest_O_Å": 2.517, "its_metals": "In at 1.97 Å (4 O), In at 2.01 Å (5 O)", "Bader_charge_e": -0.48}]}, "end_over_the_start_eV": {"r²SCAN": 0.27, "HSE06": 0.26, "DD-PBE0": 0.26, "HISS": 0.27}, "barrier_eV": {"r²SCAN": 1.08, "HSE06": 1.12, "DD-PBE0": 1.13, "HISS": 1.26, "HSE06, relaxed": 1.13}, "barrier's_range_across_methods": {"eV": 0.18, "percent_of_their_mean": 16}, "zero-point_change_eV": -0.1, "rates": {"100 °C": {"prefactor_THz": 190.0, "log10_of_the_rate_per_second": {"r²SCAN": -0.3, "HSE06": -0.8, "DD-PBE0": -1.0, "HISS": -2.7, "HSE06, relaxed": -1.0}, "range_in_decades": 2.4, "H's_rate_over_D's": 2.6}, "250 °C": {"prefactor_THz": 88.0, "log10_of_the_rate_per_second": {"r²SCAN": 3.5, "HSE06": 3.2, "DD-PBE0": 3.1, "HISS": 1.8, "HSE06, relaxed": 3.1}, "range_in_decades": 1.7, "H's_rate_over_D's": 2.0}, "400 °C": {"prefactor_THz": 62.0, "log10_of_the_rate_per_second": {"r²SCAN": 5.7, "HSE06": 5.4, "DD-PBE0": 5.4, "HISS": 4.4, "HSE06, relaxed": 5.3}, "range_in_decades": 1.3, "H's_rate_over_D's": 1.7}}, "notes": ["At the end, relaxing in HSE06 led to another structure, with a move of 0.5 Å, so that has no value."]}]}], "note_on_the_runs": "A run of rough relaxations has up to four, with the time of all and the steps of the longest.", "run_times": ["rough r²SCAN relaxations of a search, in our DFT code, 10 runs (175 atoms): 146 to 506 s each on 8 vCPUs (AMD EPYC).", "rough r²SCAN bands, with their saddles and descents, in our DFT code, 41 runs (175 atoms): 198 to 2,804 s each on 8 vCPUs (AMD EPYC).", "r²SCAN saddle search and single point, in our DFT code, 6 runs (175 atoms): 319 to 734 s each on 8 vCPUs (AMD EPYC).", "single points in HSE06, DD-PBE0, HISS, with the search for lower states, in our DFT code, 10 runs (175 atoms): 39 to 53 s each on one H200.", "HSE06 saddle search and single point, in our DFT code, 5 runs (175 atoms): 29 to 39 s each on one H200.", "r²SCAN relaxation and single point, in our DFT code, 5 runs (175 atoms): 247 to 364 s each on 8 vCPUs (AMD EPYC).", "HSE06 relaxation and single point, in our DFT code, 5 runs (175 atoms): 22 to 36 s each on one H200.", "the whole cell's rough r²SCAN force constants, by finite differences, in our DFT code, 7 runs (175 atoms): 188 to 242 s each on one H200.", "the whole cell's rough r²SCAN force constants, by finite differences, in our DFT code (175 atoms): 233 s on one H100.", "single points in r²SCAN, HSE06, DD-PBE0, HISS, with the search for lower states, in our DFT code, 2 runs (175 atoms): 46 to 60 s each on one H100."]}